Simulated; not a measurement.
{"step": "SiHOH* → OH* + SiH*", "face": "Mo(111)", "about": "Part of a network of reactions for the thermal atomic layer deposition of Mo on itself. The slab was cut from the crystal at rev-vdW-DF2's lattice (a = 3.149 Å), and is 9.7 Å thick, with its lowest 50% of atoms held. In rev-vdW-DF2 its surface energy is 8% above that of the lowest face that was tried, (110). In rev-vdW-DF2's tests of this slab with Cl, CO and an adatom, a finer k-mesh than the energies' moved an energy of adsorption by up to 0.03 eV (1.5%), a wider cell (where the site was the same) by 0.010 eV (0.6%), and more held layers by 0.06 eV (3.7%), where the percentages are of those energies' mean size.", "method": "Plane-wave PAW DFT in our DFT code. rev-vdW-DF2 made the structures and vibrations, from starts that learned potentials proposed, and r²SCAN+rVV10, optB88-vdW and RPBE are single points on those structures. optB88-vdW is close kin to rev-vdW-DF2, so their agreement shows little, and RPBE has no dispersion, so it binds large fragments too weakly. A star marks what is adsorbed. Each fragment is alone in its cell on a clean face, where a film that grows is crowded and rough. Energies are electronic, with no zero-point energy unless they say so. The slab is Mo84, with its lowest 42 atoms held, in a cell of 1.20 nm² by 25 Å, with a dipole correction. Its k-mesh is 2×2 shifted for structures and 3×3 shifted for energies, which are extrapolated from a Gaussian smearing of 0.2 eV. Each energy had a search for lower electronic states. rev-vdW-DF2's also tested for a magnet, and the other methods have spin only where it found one. Wavenumbers are with the slab held still, so by the reduced mass the stretch of a bond to one of its atoms is too low, by up to about half where that atom is much the lighter. Reactants and products are each at their lowest found, and apart, from runs that aren't among those timed here. Atoms count as bonded within 1.22 times the sum of their covalent radii plus 0.1 Å, and hollows of different stacking aren't told apart.", "search": "The learned potential PET-MAD began 18 scans and 40 guesses with the bonds half made, and refined the lowest, which it also tried at 24 other places. Another learned potential climbed from 32 copies of the lowest tops. DFT tried 2 of the lowest paths, and a lower one may exist. Moves between sites and conformers are taken to be faster than the step. One calculator jumped between all these structures, which is the likely cause of any warning on its trajectory's energy.", "known_errors": ["Against 15 barriers of small molecules on Ru, Rh, Ir and NiAl, derived from measurements (three are those of functionals that match molecular beams, one of them RPBE), the mean absolute error was 0.41 eV (46% of the mean size) in rev-vdW-DF2, 0.50 (55%) in r²SCAN+rVV10, 0.35 (39%) in optB88-vdW and 0.16 (18%) in RPBE. On average rev-vdW-DF2 put the 7 from the gas 0.56 eV (77%) too low, the 5 splittings on the surface 0.29 eV (31%) too low and the 3 recombinations 0.28 eV (22%) too high. In rev-vdW-DF2, 29 differences between them of over 0.2 eV (0.87 on average) were 58% off, and 86% had the right sign. So rev-vdW-DF2 missed our pass mark (0.2 eV and 25%, with differences under 50% off and 85% right in sign). RPBE met it. Trends between faces are barely tested. No measured case had a halogen, a precursor or a large ligand, or was on Mo or a silicide.", "A random 162 steps were searched again on PET-MAD alone, about three times as hard and from another seed. In rev-vdW-DF2 its top was over 0.1 eV lower (about 14% of a typical barrier) in 24, and that much higher in 11. Only 10 of the lower ones were converged saddles that lead to the products, and those were at most 0.5 eV lower.", "As a test of the program alone, VASP made r²SCAN+rVV10 single points on the same structures for 1099 steps of smaller fragments without spin. Its barriers differed from our DFT code's by a mean 0.004 eV (0.6% of their mean size), and by at most 0.03."], "outcome": "The top is a saddle that was converged on DFT's forces, with a negative curvature along its mode. DFT relaxations from its two sides gave the structures before and after it. Those could stop at 0.05 eV/Å, so either may be a shelf and no true minimum.", "top_above_the_reactants_eV": {"rev-vdW-DF2": 0.4, "r²SCAN+rVV10": 0.47, "optB88-vdW": 0.38, "RPBE": 0.32, "range": "0.15 eV, 38% of their mean size (0.09 eV without RPBE)"}, "reaction_energy_eV": {"rev-vdW-DF2": -0.26, "r²SCAN+rVV10": -0.32, "optB88-vdW": -0.28, "RPBE": -0.28, "range": "0.06 eV, 21% of their mean size (0.06 eV without RPBE)", "signs": "agree"}, "rates": {"about": "By transition-state theory, at kT/h over the highest in free energy of the top and the two sides, with no tunnelling, diffusion or count of equivalent paths. Where two fragments meet, a constant is per site, and is to be multiplied by both coverages. The adsorbate's atoms vibrate harmonically on a rigid slab, with imaginary modes and those under 50 cm⁻¹ raised to that, which understates the entropy of what is loosely bound.", "°C": [200, 300, 400], "forward": {"rev-vdW-DF2_zero_point_change_to_the_top_eV": -0.06, "rev-vdW-DF2_prefactor_over_the_top_at_300_°C_per_s": "1.3e+13", "log10_rate_constant_per_s": {"rev-vdW-DF2": [9.4, 10.1, 10.6], "r²SCAN+rVV10": [8.7, 9.5, 10.1], "optB88-vdW": [9.6, 10.2, 10.7], "RPBE": [10.3, 10.8, 11.2], "range": [1.6, 1.3, 1.1], "range_without_RPBE": [0.9, 0.7, 0.6]}}, "backward": {"rev-vdW-DF2_zero_point_change_to_the_top_eV": -0.02, "rev-vdW-DF2_prefactor_over_the_top_at_300_°C_per_s": "6.7e+12", "log10_rate_constant_per_s": {"rev-vdW-DF2": [6.0, 7.2, 8.1], "r²SCAN+rVV10": [4.6, 6.1, 7.1], "optB88-vdW": [5.9, 7.2, 8.0], "RPBE": [6.7, 7.8, 8.6], "range": [2.1, 1.7, 1.5], "range_without_RPBE": [1.4, 1.1, 1.0]}}}, "in_rev-vdW-DF2": {"apart": {"SiHOH*": "O to 1 Mo; Si to 7 Mo; H to 1 Mo", "OH*": "O to 2 Mo", "SiH*": "Si to 7 Mo; H to 1 Mo"}, "along_the_path": {"before": {"eV_against_the_top_on_the_structures_mesh": -0.38, "parting_O1–Si3_Å": 1.8, "bonded": "O to 1 Mo; Si to 7 Mo; H to 1 Mo"}, "top": {"eV_against_the_top_on_the_structures_mesh": 0.0, "parting_O1–Si3_Å": 2.49, "bonded": "O to 1 Mo; Si to 7 Mo; H to 1 Mo"}, "after": {"eV_against_the_top_on_the_structures_mesh": -0.26, "parting_O1–Si3_Å": 3.36, "bonded": "O to 1 Mo; Si to 7 Mo; H to 1 Mo"}}, "at_the_top": {"bonds_to_the_slab_Å": {"O1–Mo(s)": [1.99], "Si3–Mo(s)": [2.5, 2.54, 2.66, 2.84, 2.85, 3.01, 3.17], "H4–Mo(s)": [1.97]}, "own_bonds_Å": {"O1–H2": 0.97, "Si3–H4": 1.64}, "bader_charge_e": -0.9, "bader_charges_e": {"O1": -1.14, "H2": 0.55, "Si3": 0.27, "H4": -0.58}, "work_function_eV": {"clean": 4.27, "with_it": 4.33}, "d_band_centre_of_the_bonded_atoms_when_clean_eV": -0.17, "largest_move_of_a_slab_atom_Å": 0.19, "wavenumbers_cm-1": "173i 100 164 239 288 386 431 488 518 972 1387 3644", "structure_Å": "O1 0.00 0.00 2.07; H2 0.18 0.80 2.60; Si3 -2.10 0.57 0.87; H4 -2.67 -0.75 1.65; Mo(s) 0.59 -0.06 0.17; Mo(s) -1.90 0.44 -1.62; Mo(s) -4.45 0.94 -0.69; Mo(s) -0.23 2.35 -0.68; Mo(s) -1.06 -1.97 -0.70; Mo(s) -3.58 -1.50 0.08; Mo(s) -2.77 2.87 0.04"}}, "run_times": ["a search for a fragment's poses with the learned potential PET-MAD (88 atoms): 216 s on 16 vCPUs (AMD EPYC).", "a search for a step's saddles with the learned potential PET-MAD (88 atoms): 999 s on 16 vCPUs (AMD EPYC).", "rev-vdW-DF2 search for a saddle and its ends in our DFT code, with the learned potential PET-MAD choosing the steps (88 atoms): 963 s on 16 vCPUs (Intel Xeon).", "rev-vdW-DF2 relaxation of a slab in our DFT code (84 atoms): 71 s on 16 vCPUs (Intel Xeon).", "rev-vdW-DF2 single point on a slab in our DFT code, with a search for lower electronic states, 3 runs (84 to 88 atoms): 55 to 929 s each on 16 vCPUs (AMD EPYC, Intel Xeon).", "r²SCAN+rVV10 single point on a slab in our DFT code, with a search for lower electronic states, 2 runs (84 to 88 atoms): 183 to 361 s each on 16 vCPUs (AMD EPYC, Intel Xeon).", "optB88-vdW single point on a slab in our DFT code, with a search for lower electronic states, 2 runs (84 to 88 atoms): 81 to 249 s each on 16 vCPUs (Intel Xeon).", "RPBE single point on a slab in our DFT code, with a search for lower electronic states, 2 runs (84 to 88 atoms): 121 to 168 s each on 16 vCPUs (Intel Xeon).", "searches for saddles and their ends with a learned potential, and not DFT (88 atoms): 27 s on one shared H100.", "rev-vdW-DF2 force constants of an adsorbate by finite differences in our DFT code (88 atoms): 850 s on 16 vCPUs (Intel Xeon)."]}